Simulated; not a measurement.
{"formula": "Eu2Mg3H10", "space_group": "C2/m", "property": "dielectric response", "method": {"name": "r²SCAN finite displacements for the vibrations and the Born charges, by forces and Berry phases, and HSE06 perturbation theory for the electronic permittivity, at 0 K, in its magnetic order", "program": "dft", "known_error": "In our tests of this method on magnetic insulators in which HSE06 gave a value, most of them with a U, the electronic permittivity was typically 5% from the measured one (12 crystals, whose mean errors reached 10%), and the static one typically 7% (15, many measured at room temperature, whose mean errors reached 21%)."}, "notes": ["The indices and the reflectance, at normal incidence, hold well below the gap and above the vibrations, and the polarisability is by Clausius and Mossotti's relation. A single permittivity is a mean over directions, and the single index and the reflectance follow from the mean electronic permittivity. The principal indices are listed lowest first, and the birefringence is their spread.", "Tensors have x along a and y in the plane of a and b, and a Born tensor is that of the atom at its site's listed position, with a row for each direction of the field. An element's sites are numbered in the structure's order.", "The listed frequencies are harmonic, at Γ and transverse, with each degenerate set given once, and a negative one is imaginary. Stability away from Γ wasn't calculated.", "The remaining notes are on the crystal's structure and ground state.", "The measured crystal that matches it was made under high pressure, and may be only metastable at normal pressure.", "r²SCAN can make the volume of a compound of divalent Eu 5% too small.", "r²SCAN puts europium's filled 4f states too high, so the real gap may be much wider than r²SCAN's.", "r²SCAN can choose the wrong magnetic order, or give one to a crystal that really has none."], "caution": "Some of these results are doubtful; see the notes after them.", "values": {"static_permittivity": null, "electronic_permittivity": 4.62, "ionic_permittivity": null, "refractive_index": 2.15, "principal_refractive_indices": [2.129, 2.154, 2.163], "birefringence": 0.034, "reflectance_below_the_gap": 0.133, "electronic_polarisability_Å3_per_formula_unit": 21.6, "static_permittivity_tensor": null, "electronic_permittivity_tensor": [[4.61, 0, -0.05], [0, 4.68, 0], [-0.05, 0, 4.56]], "born_charges_e": [{"site": "Eu1", "mean": 2.35, "tensor": [[2.35, 0, -0.01], [0, 2.44, 0], [-0.09, 0, 2.24]]}, {"site": "Eu2", "mean": 2.23, "tensor": [[2.04, 0, -0.21], [0, 2.3, 0], [-0.15, 0, 2.34]]}, {"site": "Mg1", "mean": 1.85, "tensor": [[2.11, 0, -0.04], [0, 1.83, 0], [-0.03, 0, 1.61]]}, {"site": "Mg2", "mean": 1.71, "tensor": [[1.53, 0, -0.04], [0, 1.86, 0], [0.04, 0, 1.75]]}, {"site": "Mg3", "mean": 1.92, "tensor": [[2.01, 0, 0.17], [0, 1.86, 0], [0.18, 0, 1.9]]}, {"site": "H1", "mean": -1.1, "tensor": [[-1.0, -0.04, 0.02], [0, -1.18, -0.06], [-0.01, -0.01, -1.12]]}, {"site": "H2", "mean": -1.01, "tensor": [[-1.12, 0, -0.19], [0, -1.06, 0], [-0.2, 0, -0.86]]}, {"site": "H3", "mean": -0.99, "tensor": [[-1.16, 0, 0.07], [0, -0.9, 0], [0.07, 0, -0.91]]}, {"site": "H4", "mean": -1.03, "tensor": [[-0.83, 0, 0.1], [0, -1.14, 0], [0.13, 0, -1.13]]}, {"site": "H5", "mean": -1.03, "tensor": [[-0.86, 0, -0.01], [0, -1.16, 0], [-0.02, 0, -1.08]]}, {"site": "H6", "mean": -0.98, "tensor": [[-0.89, 0, -0.03], [0, -0.97, 0], [-0.02, 0, -1.09]]}, {"site": "H7", "mean": -0.98, "tensor": [[-1.08, 0.01, 0], [-0.02, -0.93, 0], [-0.04, -0.01, -0.91]]}, {"site": "H8", "mean": -0.97, "tensor": [[-1.0, 0.01, 0.08], [0.06, -1.01, -0.03], [0.09, -0.09, -0.91]]}], "infrared_active_frequencies_cm-1": [-239, -151, 26, 62, 83, 111, 133, 136, 149, 204, 229, 252, 283, 290, 372, 490, 509, 579, 613, 631, 653, 696, 722, 723, 784, 834, 846, 861, 863, 874, 904, 1008, 1024, 1078, 1097, 1137, 1193, 1216, 1251, 1308, 1312, 1364, 1413, 1418, 1490], "permittivity_that_each_adds": null, "other_optical_frequencies_cm-1": [-11, 43, 70, 76, 85, 101, 163, 208, 215, 226, 257, 259, 263, 297, 419, 426, 486, 498, 603, 668, 681, 689, 720, 746, 806, 820, 825, 882, 939, 1004, 1011, 1053, 1104, 1144, 1198, 1215, 1259, 1274, 1339, 1379, 1441, 1592], "highest_polar_longitudinal_frequency_cm-1": 1494}, "structure": {"cell": {"a": 17.378, "b": 5.62, "c": 7.246, "beta": 110.93}, "sites": [["Eu", "4i", 0.1165, 0, 0.722], ["Eu", "4i", 0.2231, 0, 0.3186], ["Mg", "4g", 0, 0.2415, 0], ["Mg", "4i", 0.3245, 0, 0.9755], ["Mg", "4i", 0.4248, 0, 0.5524], ["H", "4e", 0.25, 0.25, 0], ["H", "4h", 0, 0.2642, 0.5], ["H", "4i", 0.0118, 0, 0.1919], ["H", "4i", 0.2598, 0, 0.7019], ["H", "4i", 0.3638, 0, 0.2579], ["H", "4i", 0.4808, 0, 0.823], ["H", "8j", 0.1151, 0.2244, 0.0337], ["H", "8j", 0.1542, 0.2526, 0.4817]], "relaxed_in": "r²SCAN", "starting_structure": "a calculated one from the Materials Project"}, "ground_state": {"method": "r²SCAN", "program": "dft", "energy_above_hull_meV_per_atom": 14, "magnetic_order": "ferromagnetic"}, "notes_on_the_results": {"notes": ["Those differ slightly, which adds to the error of any difference between the runs, and can by itself fail a check.", "Perturbation theory here doesn't take r²SCAN with spin, so the electronic permittivity is HSE06's, on the same structure. The field's k-mesh was a little too coarse. So HSE06's response is corrected by half of the change that PBEsol+U shows from that mesh to a converged one, since HSE06's electronic permittivity changed by about that share in our tests. Uncorrected, the mean electronic permittivity is 4.58. In our tests HSE06's electronic permittivity was 5% below the measured one in MnO, but 20 and 51% above it in two compounds of Eu.", "The static permittivity is too unsure to count as a result. A vibration at Γ is imaginary, at 239i cm⁻¹, so in r²SCAN the crystal would distort, unless zero-point motion or heat holds it. The ions' response holds only at a minimum. Moving the atoms along the vibration at 239i cm⁻¹ would lower the space group to C2. From the electrons and the real vibrations alone, the static permittivity would be 12.2 along b, and from 18.2 to 150 in the plane of a and c, with a mean of 60.3. That leaves out a polar vibration that came out imaginary or at zero, so a real crystal's value may be far higher for a field along that vibration's dipole.", "The lowest optical vibration's kinetic energy is 91% H, and the highest one's 99% H.", "By site, the lowest vibration's kinetic energy is 29% H4, 28% H1 and 25% H5.", "Where the gap without exact exchange is narrow or closed, as it is here, HSE06's electronic permittivity can be far off.", "The structure's symmetry forbids piezoelectricity.", "For comparison, the crystal was relaxed again and calculated wholly in PBEsol, with a U of 8.8 eV on Eu. Its volume there is 1.2% smaller. Its gap on the k-mesh is then 1.96 eV. That gives a mean electronic permittivity of 5.29 and no firm static one, with the lowest vibration at 216i cm⁻¹. That relaxation, and any run in PBEsol with phonons or Berry phases, count in this record's times, but not in its values."]}, "run_times": {"this_property": ["r²SCAN finite-difference Γ-point phonons with their ground state (30 atoms, 135 k-points, spin-polarised): 28 min on 16 vCPUs (AMD EPYC).", "r²SCAN single point with Berry-phase polarisation, 54 runs (30 atoms, 245 k-points, spin-polarised): 29 s to 2.0 min each on 16 vCPUs (AMD EPYC), summing to 64 min.", "HSE06 single point (30 atoms, 24 k-points, spin-polarised): 39 s on 16 vCPUs (AMD EPYC).", "HSE06 DFPT permittivity and Born charges with their ground state (30 atoms, 24 k-points, spin-polarised): 46 min on 32 vCPUs (AMD EPYC).", "PBEsol+U single point (30 atoms, 36 k-points, spin-polarised): 16 s on 4 vCPUs (AMD EPYC).", "PBEsol+U single point, 2 runs (30 atoms, 135 k-points, spin-polarised): 11 to 13 s each on 16 vCPUs (AMD EPYC).", "PBEsol+U single point with band energies, 6 runs (30 atoms, 135 k-points, spin-polarised): from 14 s (bands at 29 k-points) to 24 s (bands at 68 k-points) on 16 vCPUs (AMD EPYC), summing to 1.8 min.", "PBEsol+U DFPT permittivity and Born charges with their ground state (30 atoms, 24 k-points, spin-polarised): 69 s on 16 vCPUs (AMD EPYC).", "PBEsol+U DFPT permittivity and Born charges with their ground state (30 atoms, 48 k-points, further k-points of its own for the field's response, spin-polarised): 83 s on 16 vCPUs (AMD EPYC).", "PBEsol+U relaxation (30 atoms, 36 k-points, spin-polarised, 5 steps): 13 s on 16 vCPUs (AMD EPYC).", "PBEsol+U DFPT Γ-point phonons, permittivity and Born charges with their ground state (30 atoms, 48 k-points, further k-points of its own for the field's response, spin-polarised): 3.2 min on 16 vCPUs (AMD EPYC).", "Together these used 51 vCPU-hours."]}}